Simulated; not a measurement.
{"formula": "NiRh2F11", "space_group": "Iba2", "property": "relaxed structure and formation energy", "method": {"name": "r²SCAN+U+rVV10 (U = 2.4 eV on Ni)", "program": "dft", "known_error": "On oxides and halides with a U in our tests, it missed measured formation enthalpies by 0.03 eV per atom and volumes by 2% on average; but in 131 F-rich crystals, r²SCAN+rVV10, mostly without a U, made every volume smaller than the measured one, by 6% on average. Its competing phases and elements may have used any of our builds. Put on one zero, their energies agreed within 0.13 meV per atom in nine of ten, but about one magnetic run in fifty ended in another state."}, "notes": ["The hull is built from a list of measured and predicted phases of these elements, in the same method. Most of those were relaxed by a learned potential and then loosely by DFT, which in a few left the potential's cell as it was.", "The energies of the metals with a U, and of O₂, F₂ and Cl₂, each have a shift that is fitted to measured formation enthalpies.", "In our tests on fluorides of Cr and Co, the method favoured the metal's higher valence by about 0.2 eV per metal atom, which bears on the energy above the hull.", "A label such as F1 counts that element's sites, in the structure's order.", "The formation energy is relative to Ni's fitted energy, fcc Rh and F₂'s fitted energy.", "Our list of phases has no other structure of this formula, so none was compared.", "The calculation leaves out spin–orbit coupling, which is strong on Rh, and can change or remove the moments, and with them the order and any gap.", "r²SCAN+U+rVV10 can choose the wrong magnetic order, or give one to a crystal that really has none.", "With a U, an order of the d orbitals can distort a crystal far more than it really does."], "caution": "Some of these results are doubtful; see the notes after them.", "values": {"formation_energy_eV_per_atom": -1.676, "energy_above_hull_meV_per_atom": 83, "band_gap_eV": 0.11, "gap_is_direct": true, "least_direct_gap_eV": 0.11, "density_g_per_cm3": 4.16, "volume_Å3_per_atom": 13.51, "magnetic_order": "ferromagnetic", "kind_of_order_is_decided_in_this_method": false, "net_moment_μB_per_formula_unit": 5.0, "dimensions_of_bonding": 2, "is_polar": true, "nearest_neighbours_Å": {"Rh–F": 1.83, "Ni–F": 1.96}, "neighbours": {"Ni": "6 F (2 at 1.96, 2 at 2.01 and 2 at 2.09 Å)", "Rh": "6 F at 1.83 to 1.98 Å [RhF₆ octahedron, angles 81 to 98°]", "F1": "2 Rh at 1.98 Å (123° apart)", "F2 and F3": "1 Rh at 1.83 Å", "F4, F5 and F6": "1 Rh at 1.91 to 1.94 Å and 1 Ni at 1.96 to 2.09 Å (Rh–F–Ni 101 to 164°)"}, "shortest_distances_of_other_pairs_Å": {"Ni–Rh": 3.09, "Rh–Rh": 3.47}, "lowest_mixture_of_other_formulas": [{"formula": "NiRhF6", "space_group": "R-3", "share_of_atoms": 0.571, "formation_energy_eV_per_atom": -1.934, "structure_is_from": "the Materials Project"}, {"formula": "RhF5", "space_group": "P2_1/c", "share_of_atoms": 0.429, "formation_energy_eV_per_atom": -1.527, "structure_is_from": "the Materials Project"}], "energy_above_that_mixture_meV_per_atom": 83}, "structure": {"cell": {"a": 7.462, "b": 10.775, "c": 9.412}, "sites": [["Ni", "4a", 0, 0, 0], ["Rh", "8c", 0.1902, 0.4073, 0.1899], ["F", "4b", 0, 0.5, 0.2904], ["F", "8c", 0.0471, 0.3854, 0.0342], ["F", "8c", 0.1109, 0.2626, 0.2698], ["F", "8c", 0.1201, 0.1617, 0.5786], ["F", "8c", 0.1511, 0.0714, 0.8511], ["F", "8c", 0.2037, 0.0576, 0.1238]], "relaxed_in": "r²SCAN+U+rVV10 (U = 2.4 eV on Ni)", "before_relaxation": {"source": "a calculated one from the Alexandria database", "space_group": "Ibam", "cell": {"a": 7.981, "b": 10.721, "c": 10.462}, "sites": [["Ni", "4a", 0, 0, 0.25], ["Rh", "8j", 0.22, 0.4108, 0], ["F", "4d", 0.5, 0, 0], ["F", "8j", 0.0731, 0.8284, 0], ["F", "16k", 0.1412, 0.3099, 0.1331], ["F", "16k", 0.1838, 0.0258, 0.1291]]}}, "notes_on_the_results": {"notes": ["DFT reaches this structure both by itself and after a learned potential has taken the relaxation's first steps. No distortion of lower symmetry was looked for, except any that an order of spins or orbitals brings, so the crystal may be unstable against one.", "The crystal's relaxation began in space group Ibam with 28 atoms in the primitive cell, and didn't keep that symmetry.", "Through its 6 F, Ni shares edges with 2 Rh, and corners with 2 Rh. Through its 6 F, Rh shares an edge with 1 Ni, and corners with 1 Ni and 1 Rh (Rh–F–Rh 123°).", "The strongest bonds, judged by their lengths, form layers, and the shortest contact between those is F–F at 2.69 Å.", "The magnetic order is undecided, since an order that lay near or below parallel spins in rougher runs has no final run on this structure.", "Occupations of the d shells' natural orbitals, out of 1 for each spin, with U = 2.4 eV on Ni: Ni, majority 1.00 × 3, 0.99 × 2 and minority 1.00, 0.99, 0.98, 0.10, 0.08.", "The electrons with a U may settle in several states, and this is the lowest that a search found in this cell. The orbitals with a U have less symmetry than the starting structure, and the atoms were free to follow.", "The band gap is direct, at a point near k = (0.57, 0, 0). Both edges of the gap belong to the minority spin. The valence bands are as high at the zone-boundary point k = (0.5, 0.5, 0), to within 0.01 eV. Here k is in the reciprocal axes of the conventional cell.", "The crystal has moments on Rh, which has no U, and in our tests on such compounds so narrow a gap in r²SCAN+U+rVV10 was typically a seventh of HSE06's."]}, "run_times": {"relaxation_and_ground_state": ["The learned potential PET-OMat, first guess at the structure, which DFT may not use (28 atoms): 11 s on 4 vCPUs (Intel Xeon).", "r²SCAN+U+rVV10 single point, 83 runs: from 10 s (28 atoms, 96 k-points, light settings) to 2.3 min (56 atoms, 48 k-points, spin-polarised, light settings) on 16 vCPUs (AMD EPYC), summing to 43 min.", "r²SCAN+U+rVV10 single point (28 atoms, 45 k-points, light settings): 27 s on 4 vCPUs (AMD EPYC).", "r²SCAN+U+rVV10 search for the lowest filling of the orbitals, 4 runs (spin-polarised, light settings): from 2.6 min (56 atoms, 4 k-points) to 26 min (28 atoms, 2×2×2 k-mesh) on 4 vCPUs (AMD EPYC), summing to 43 min.", "r²SCAN+U+rVV10 relaxation, 20 runs (spin-polarised): from 22 s (28 atoms, 96 k-points, 2 steps) to 9.8 min (56 atoms, 128 k-points, 19 steps) on 16 vCPUs (AMD EPYC), summing to 37 min.", "r²SCAN+U+rVV10 single point with band energies, 2 runs (28 atoms, 96 k-points, spin-polarised): 40 s (bands at 31 k-points) and 55 s (bands at 77 k-points) on 16 vCPUs (AMD EPYC).", "Together these used 25 vCPU-hours."]}}